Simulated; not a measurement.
{"formula": "Y2NiAg", "space_group": "Amm2", "property": "electric field gradients and quadrupole couplings", "method": {"name": "r²SCAN", "program": "our DFT code", "known_error": "In our tests on 74 crystals, 83 quadrupole couplings of various elements lay typically 10% from the measured ones, and within 25% four times in five, though small ones can be far off."}, "notes": ["The gradients are for atoms at rest. Vzz is the tensor's principal value of largest size. A coupling is the size of eQVzz/h, for the isotope's tabulated quadrupole moment Q (Stone, IAEA, INDC(NDS)-0833, 2021). A site's number counts its element's sites in the structure's order.", "The gradient at Ni is less sure than the known error says. In our repeats of gradients over 0.3 × 10²¹ V/m² that passed our other checks, our DFT code's and VASP's sizes differed by over a quarter at 17 of 48 sites of Ni and 12 of 44 of Ir, against 4% of all others."], "caution": "Some of these results are doubtful; see the notes after them.", "values": {"sites": {"Y1": {"Vzz_1e21_V_per_m2": 1.04, "asymmetry": 0.94}, "Y2": {"Vzz_1e21_V_per_m2": 2.43, "asymmetry": 0.3}, "Ni": {"Vzz_1e21_V_per_m2": -2.72, "asymmetry": 0.31, "Vzz_axis": "along a", "isotope": "61Ni", "quadrupole_coupling_size_MHz": 10.7, "highest_NQR_line_MHz": 5.42}, "Ag": {"Vzz_1e21_V_per_m2": -10.2, "asymmetry": 0.29}}}, "structure": {"cell": {"a": 4.535, "b": 3.779, "c": 10.44}, "sites": [["Y", "2a", 0, 0, 0], ["Y", "2b", 0.5, 0, 0.2792], ["Ni", "2a", 0, 0, 0.718], ["Ag", "2b", 0.5, 0, 0.5646]], "relaxed_in": "r²SCAN", "starting_structure": "a calculated one from the Alexandria database"}, "ground_state": {"method": "r²SCAN", "program": "our DFT code", "energy_above_hull_meV_per_atom": 58, "magnetic_order": "none"}, "notes_on_the_results": {"notes": ["By Löwdin's projections, Ni's d orbitals hold 8.93 electrons, and dxy + dx²−y² − (dxz + dyz)/2 − dz² is +0.02, with z along the axis of Vzz. These counts move charge from anions to cations, so they compare only between sites with like neighbours, and to about 0.03 electron. A positive imbalance makes Vzz more positive, but uneven p orbitals, which aren't counted, often outweigh it.", "At Y1, Y2 and Ag, a coarser mesh of k-points may change the gradient by up to a quarter, or by 0.04 × 10²¹ V/m² where it is small.", "Where the asymmetry is near 1, Vzz's sign and axis say little."]}, "run_times": {"this_property": ["Our DFT code, r²SCAN single point with electric field gradients, 2 runs (4 atoms): 24 s (4,374 k-points) and 73 s (11,520 k-points) on 16 vCPUs (Intel Xeon).", "Our DFT code, r²SCAN single point (4 atoms, 2,352 k-points): 96 s on 4 vCPUs (Intel Xeon).", "Together these used 32 vCPU-minutes."]}}